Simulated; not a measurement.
{"formula": "YbS", "space_group": "Fm-3m", "property": "permittivity and refractive index", "units": {}, "notes": ["The starting structure is a measured one from the Crystallography Open Database, with 2 atoms in the primitive cell.", "A method without structure_from relaxed the crystal itself. Its time sums all of its runs on this crystal, with any search of magnetic orders. A method with structure_from starts from that ground state, whose runs its time leaves out, and so does one with relaxed_again_from, which then relaxes the crystal by its own method. Runs on elements and free atoms, which many crystals share, are mostly left out too. Machines differ, so like runs' times can differ severalfold. K-points are counted before symmetry."], "calculated": {"hybrid functionals": [{"method": "B3LYP", "program": "dft", "structure_from": "B3LYP", "calculation": "the dielectric response", "qualified_as": {"refractive index": "of the electrons alone, at long wavelengths", "birefringence": "of the electrons alone, at long wavelengths; in size"}, "values": {"static permittivity": 13.8, "electronic permittivity": 5.87, "refractive index": 2.42, "birefringence": 0.0}, "vCPU_hours": 1.1, "longest_run": "B3LYP DFPT Γ-point phonons with their ground state (2 atoms, 9×9×9 k-mesh): 2.4 min on 16 vCPUs (Intel Xeon)"}, {"method": "HSE06", "program": "dft", "structure_from": "HSE06", "calculation": "the dielectric response", "qualified_as": {"refractive index": "of the electrons alone, at long wavelengths", "birefringence": "of the electrons alone, at long wavelengths; in size"}, "values": {"static permittivity": 13.0, "electronic permittivity": 6.25, "refractive index": 2.5, "birefringence": 0.0}, "vCPU_hours": 0.72, "longest_run": "HSE06 DFPT Γ-point phonons with their ground state (2 atoms, 9×9×9 k-mesh): 77 s on 16 vCPUs (AMD EPYC)"}, {"method": "HSE06+D3", "program": "dft", "structure_from": "HSE06+D3", "calculation": "the dielectric response", "qualified_as": {"refractive index": "of the electrons alone, at long wavelengths", "birefringence": "of the electrons alone, at long wavelengths; in size"}, "values": {"static permittivity": 13.0, "electronic permittivity": 7.24, "refractive index": 2.69, "birefringence": 0.0}, "vCPU_hours": 1.3, "longest_run": "HSE06+D3 DFPT Γ-point phonons with their ground state (2 atoms, 1,024 k-points): 3.9 min on 16 vCPUs (Intel Xeon)"}, {"method": "HSEsol", "program": "dft", "structure_from": "HSEsol", "calculation": "the dielectric response", "qualified_as": {"refractive index": "of the electrons alone, at long wavelengths", "birefringence": "of the electrons alone, at long wavelengths; in size"}, "values": {"static permittivity": 13.5, "electronic permittivity": 7.09, "refractive index": 2.66, "birefringence": 0.0}, "vCPU_hours": 1.0, "longest_run": "HSEsol DFPT permittivity and Born charges with their ground state (2 atoms, 6×6×6 k-mesh, 8×8×8 k-mesh for the field's response in a reduced basis, 4×4×4 k-mesh for the exact exchange in that response): 1.8 min on 16 vCPUs (Intel Xeon)"}, {"method": "PBE0", "program": "dft", "structure_from": "PBE0", "calculation": "the dielectric response", "qualified_as": {"refractive index": "of the electrons alone, at long wavelengths", "birefringence": "of the electrons alone, at long wavelengths; in size"}, "values": {"static permittivity": 12.8, "electronic permittivity": 6.03, "refractive index": 2.46, "birefringence": 0.0}, "vCPU_hours": 1.5, "longest_run": "PBE0 DFPT permittivity and Born charges with their ground state (2 atoms, 9×9×9 k-mesh): 3.5 min on 16 vCPUs (Intel Xeon)"}, {"method": "r²SCAN0", "program": "dft", "structure_from": "r²SCAN0", "calculation": "the dielectric response", "qualified_as": {"refractive index": "of the electrons alone, at long wavelengths", "birefringence": "of the electrons alone, at long wavelengths; in size"}, "values": {"static permittivity": 11.9, "electronic permittivity": 5.8, "refractive index": 2.41, "birefringence": 0.0}, "vCPU_hours": 1.6, "longest_run": "r²SCAN0 DFPT Γ-point phonons with their ground state (2 atoms, 9×9×9 k-mesh): 3.7 min on 16 vCPUs (Intel Xeon)"}]}, "without_a_value": [{"methods": ["the dielectric response, on PBE"], "why": "Our set-up doesn't run it: A permittivity needs an insulator, and this crystal has no gap, or almost none. That goes by its ground state in PBE, and not by the real crystal."}, {"methods": ["the dielectric response, on PBE+D3"], "why": "Our set-up doesn't run it: A permittivity needs an insulator, and this crystal has no gap, or almost none. That goes by its ground state in PBE+D3, and not by the real crystal."}, {"methods": ["an absorption spectrum", "an absorption spectrum (gap: G0W0)", "an absorption spectrum (gap: own)"], "why": "Our set-up doesn't run it: The spectrum starts from the semilocal functional's bands, which have no gap here."}, {"methods": ["the dielectric response, on r²SCAN", "the electrons' response (functional: pbesol), on r²SCAN", "the electrons' response (functional: r2scan), on r²SCAN", "the electrons' response (functional: hse06), on r²SCAN"], "why": "Our set-up doesn't run it: A permittivity needs an insulator, and this crystal has no gap, or almost none. That goes by its ground state in r²SCAN, and not by the real crystal."}, {"methods": ["the dielectric response, on r²SCANh"], "why": "It ran, and gave no value of this that we count. Its report says: Permittivity: no result. In r²SCANh the crystal has no gap, or almost none, and a hybrid's response is calculated here only for an insulator."}, {"methods": ["the dielectric response, on LDA"], "why": "Our set-up doesn't run it: A permittivity needs an insulator, and this crystal has no gap, or almost none. That goes by its ground state in LDA, and not by the real crystal."}, {"methods": ["the dielectric response, on PBEsol"], "why": "Our set-up doesn't run it: A permittivity needs an insulator, and this crystal has no gap, or almost none. That goes by its ground state in PBEsol, and not by the real crystal."}, {"methods": ["the dielectric response, on RPBE"], "why": "Our set-up doesn't run it: A permittivity needs an insulator, and this crystal has no gap, or almost none. That goes by its ground state in RPBE, and not by the real crystal."}, {"methods": ["the dielectric response, on revPBE"], "why": "Our set-up doesn't run it: A permittivity needs an insulator, and this crystal has no gap, or almost none. That goes by its ground state in revPBE, and not by the real crystal."}, {"methods": ["the dielectric response, on BLYP"], "why": "Our set-up doesn't run it: A permittivity needs an insulator, and this crystal has no gap, or almost none. That goes by its ground state in BLYP, and not by the real crystal."}, {"methods": ["the dielectric response, on revPBE+D3"], "why": "Our set-up doesn't run it: A permittivity needs an insulator, and this crystal has no gap, or almost none. That goes by its ground state in revPBE+D3, and not by the real crystal."}, {"methods": ["the dielectric response, on r²SCAN+rVV10"], "why": "Our set-up doesn't run it: A permittivity needs an insulator, and this crystal has no gap, or almost none. That goes by its ground state in r²SCAN+rVV10, and not by the real crystal."}, {"methods": ["the dielectric response, on r²SCAN+D3"], "why": "Our set-up doesn't run it: A permittivity needs an insulator, and this crystal has no gap, or almost none. That goes by its ground state in r²SCAN+D3, and not by the real crystal."}, {"methods": ["the dielectric response, on r²SCAN+D4"], "why": "Our set-up doesn't run it: A permittivity needs an insulator, and this crystal has no gap, or almost none. That goes by its ground state in r²SCAN+D4, and not by the real crystal."}, {"methods": ["an absorption spectrum with spin–orbit coupling, on r²SCAN"], "why": "Our set-up doesn't run it: This spectrum is an insulator's, and the crystal has no gap. That goes by its ground state in r²SCAN, and not by the real crystal."}]}